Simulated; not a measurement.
{"step": "MoF6* + H* → MoF5* + HF*", "face": "Mo₅Si₃(110)", "about": "Part of a network of reactions for the thermal atomic layer deposition of Mo5Si3 on itself. The slab was cut from the crystal at rev-vdW-DF2's lattice (a = 9.661, c = 4.905 Å), and is 6.8 Å thick, with its lowest 39% of atoms held and Si outermost. In rev-vdW-DF2 it had the lowest surface energy of 18 endings of 3 low-index faces that aren't polar, each in its smallest cell, at chemical potentials midway between those of the film's equilibria with its two neighbouring solids. In rev-vdW-DF2's tests of this slab with Cl, CO and an adatom, a finer k-mesh than the energies' moved an energy of adsorption by up to 0.01 eV (0.7%), a wider cell (where the site was the same) by 0.010 eV (0.5%), and more held layers by 0.11 eV (5.8%), where the percentages are of those energies' mean size.", "method": "Plane-wave PAW DFT in our DFT code. rev-vdW-DF2 made the structures and vibrations, from starts that learned potentials proposed, and r²SCAN+rVV10, optB88-vdW and RPBE are single points on those structures. optB88-vdW is close kin to rev-vdW-DF2, so their agreement shows little, and RPBE has no dispersion, so it binds large fragments too weakly. A star marks what is adsorbed. Each fragment is alone in its cell on a clean face, where a film that grows is crowded and rough. Energies are electronic, with no zero-point energy unless they say so. The slab is Mo30Si24, with its lowest 21 atoms held, in a cell of 1.01 nm² by 25 Å, with a dipole correction. Its k-mesh is 2×2 shifted for structures and 3×3 for energies, which are extrapolated from a Gaussian smearing of 0.2 eV. Each energy had a search for lower electronic states. rev-vdW-DF2's also tested for a magnet, and the other methods have spin only where it found one. Wavenumbers are with the slab held still, so by the reduced mass the stretch of a bond to one of its atoms is too low, by up to about half where that atom is much the lighter. Reactants and products are each at their lowest found, and apart, from runs that aren't among those timed here. For a metal complex that any cycle doses, a whole silane, H2, O2, O3 and N2O, that is only among the forms in which it lands from the gas. Atoms count as bonded within 1.22 times the sum of their covalent radii plus 0.1 Å, and hollows of different stacking aren't told apart.", "search": "The learned potential PET-MAD began 18 scans and 40 guesses with the bonds half made, and refined the lowest, which it also tried at 24 other places. Another learned potential climbed from 32 copies of the lowest tops. DFT tried 1 of the lowest paths, and a lower one may exist. Moves between sites and conformers are taken to be faster than the step. One calculator jumped between all these structures, which is the likely cause of any warning on its trajectory's energy.", "known_errors": ["Against 15 barriers of small molecules on Ru, Rh, Ir and NiAl, derived from measurements (three are those of functionals that match molecular beams, one of them RPBE), the mean absolute error was 0.41 eV (46% of the mean size) in rev-vdW-DF2, 0.50 (55%) in r²SCAN+rVV10, 0.35 (39%) in optB88-vdW and 0.16 (18%) in RPBE. On average rev-vdW-DF2 put the 7 from the gas 0.56 eV (77%) too low, the 5 splittings on the surface 0.29 eV (31%) too low and the 3 recombinations 0.28 eV (22%) too high. In rev-vdW-DF2, 29 differences between them of over 0.2 eV (0.87 on average) were 58% off, and 86% had the right sign. So rev-vdW-DF2 missed our pass mark (0.2 eV and 25%, with differences under 50% off and 85% right in sign). RPBE met it. Trends between faces are barely tested. No measured case had a halogen, a precursor or a large ligand, or was on Mo or a silicide.", "In all 26 whole reactions that were checked against tabulated enthalpies (of metal halides, carbonyls and RuO₄), all four methods put the way from the gaseous precursor to the film too far uphill, by a mean 1.6 to 1.9 eV a molecule (47% to 57% of the mean size). Their spread doesn't show this error, and how it's shared among the steps is unknown.", "A random 162 steps were searched again on PET-MAD alone, about three times as hard and from another seed. In rev-vdW-DF2 its top was over 0.1 eV lower (about 14% of a typical barrier) in 24, and that much higher in 11. Only 10 of the lower ones were converged saddles that lead to the products, and those were at most 0.5 eV lower.", "As a test of the program alone, VASP made r²SCAN+rVV10 single points on the same structures for 1099 steps of smaller fragments without spin. Its barriers differed from our DFT code's by a mean 0.004 eV (0.6% of their mean size), and by at most 0.03."], "outcome": "The top is a saddle that was converged on DFT's forces, with a negative curvature along its mode. DFT relaxations from its two sides gave the structures before and after it. Those could stop at 0.05 eV/Å, so either may be a shelf and no true minimum. It's the highest point of a path of several stages, not all of which DFT followed.", "reaction_energy_eV": {"rev-vdW-DF2": 0.08, "r²SCAN+rVV10": 0.47, "optB88-vdW": 0.18, "RPBE": 0.45, "range": "0.39 eV, 132% of their mean size (0.39 eV without RPBE)", "signs": "agree"}, "in_rev-vdW-DF2": {"apart": {"MoF6*": "F to 1 Si (×2); F to 1 Mo", "H*": "H to 2 Mo", "MoF5*": "Mo to 1 Mo and 2 Si; F to 1 Mo; F to 1 Si (×2)", "HF*": "no bond to the slab"}, "along_the_path": {"before": {"eV_against_the_top_on_the_structures_mesh": -0.51, "parting_Mo1–F3_Å": 1.94, "forming_F3–H8_Å": 2.25, "bonded": "Mo to 1 Mo and 2 Si; F to 2 Mo; F to 1 Si; H to 1 Si"}, "top": {"eV_against_the_top_on_the_structures_mesh": 0.0, "parting_Mo1–F3_Å": 2.06, "forming_F3–H8_Å": 1.27, "bonded": "Mo to 1 Mo and 2 Si; F to 2 Mo; F to 1 Si; H to 1 Si"}, "after": {"eV_against_the_top_on_the_structures_mesh": -1.31, "parting_Mo1–F3_Å": 4.23, "forming_F3–H8_Å": 0.97, "bonded": "Mo to 1 Mo and 2 Si; F to 2 Mo; F to 1 Mo; F to 1 Si"}}, "at_the_top": {"bonds_to_the_slab_Å": {"Mo1–Si(s)": [2.67, 3.1], "Mo1–Mo(s)": [2.82], "F2–Mo(s)": [2.19, 2.2], "F6–Si(s)": [1.64], "H8–Si(s)": [1.72]}, "own_bonds_Å": {"Mo1–F2": 2.15, "Mo1–F3": 2.06, "Mo1–F4": 1.87, "Mo1–F5": 1.89, "Mo1–F7": 1.86, "F3–H8": 1.27}, "bader_charge_e": -1.59, "bader_charges_e": {"Mo1": 2.15, "F2": -0.7, "F3": -0.64, "F4": -0.57, "F5": -0.55, "F6": -0.86, "F7": -0.55, "H8": 0.13}, "work_function_eV": {"clean": 4.92, "with_it": 6.2}, "d_band_centre_of_the_bonded_atoms_when_clean_eV": -0.32, "largest_move_of_a_slab_atom_Å": 0.2, "wavenumbers_cm-1": "963i 39 65 84 99 101 136 149 177 178 209 237 239 275 323 345 376 470 526 591 604 622 653 750", "structure_Å": "Mo1 0.00 0.00 1.94; F2 0.85 1.64 0.84; F3 1.82 -0.93 1.71; F4 -1.30 1.26 2.38; F5 1.11 0.78 3.26; F6 -2.84 -0.69 1.62; F7 -0.63 -1.28 3.14; H8 2.42 -0.72 0.61; Mo(s) -0.13 0.57 -0.81; Si(s) -0.54 -1.84 0.08; Si(s) -2.49 -0.19 0.10; Mo(s) 1.71 2.55 -0.96; Si(s) 2.66 -0.15 -0.99"}}, "notes": ["MoF6* is taken as it lands from the gas, with no full bond from its Mo to the slab. A form with one may be much lower, and may be the one in which it lands on another face."], "run_times": ["a search for a fragment's poses with the learned potential PET-MAD (61 atoms): 691 s on 16 vCPUs (AMD EPYC).", "a search for a step's saddles with the learned potential PET-MAD (62 atoms): 2,641 s on 16 vCPUs (Intel Xeon).", "rev-vdW-DF2 search for a saddle and its ends in our DFT code, with the learned potential PET-MAD choosing the steps (62 atoms): 700 s on 16 vCPUs (AMD EPYC).", "rev-vdW-DF2 relaxation of a slab in our DFT code (54 atoms): 20 s on 16 vCPUs (AMD EPYC).", "rev-vdW-DF2 single point on a slab in our DFT code, with a search for lower electronic states, 3 runs (54 to 62 atoms): 17 to 512 s each on 16 vCPUs (AMD EPYC, Intel Xeon).", "r²SCAN+rVV10 single point on a slab in our DFT code, with a search for lower electronic states, 2 runs (54 to 62 atoms): 51 to 169 s each on 16 vCPUs (AMD EPYC).", "optB88-vdW single point on a slab in our DFT code, with a search for lower electronic states, 2 runs (54 to 62 atoms): 41 to 44 s each on 16 vCPUs (Intel Xeon).", "RPBE single point on a slab in our DFT code, with a search for lower electronic states, 2 runs (54 to 62 atoms): 41 to 94 s each on 16 vCPUs (Intel Xeon).", "searches for saddles and their ends with a learned potential, and not DFT (62 atoms): 23 s on one shared H100.", "rev-vdW-DF2 force constants of an adsorbate by finite differences in our DFT code, 2 runs (62 atoms): 990 to 1,049 s each on 16 vCPUs (Intel Xeon)."]}